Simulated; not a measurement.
{"material": "NbRh₃ on InAlAs₂(001)", "family": "metallic compounds on III–V and II–VI semiconductors", "design": {"semiconductor": "InAlAs2", "face": "(001)", "contact": "NbRh3"}, "name": "NbRh₃ on InAlAs₂(001)", "semiconductor": "InAlAs2", "semiconductor_face": "(001)", "contact": "NbRh3", "contact_structure": "relaxed from COD 1539040", "contact_space_group": "Pm-3m", "spin": "none, so any magnetic order is left out", "terminating_element": null, "segregated_element": null, "method": "Periodic cells of alternating semiconductor and contact, each with two interfaces and its own orientation of the contact, which takes the strain. The learned potential PET-MAD chose each cell's endings and arrangement. Our DFT code then relaxed all but the semiconductor's middle in r²SCAN (with that build's own PAW datasets, at 480 eV). That build's own runs of the bulk crystals set its energies and levels against tables of the crystals' lattices, energies of formation and HSE06 band edges. Those tables and the comparison with measurements were made beforehand, with older builds of our DFT code. A barrier joins r²SCAN's Fermi level to the bulk's HSE06 band edges through the electrostatic potential in that middle, with spin–orbit coupling in the valence edge. It and the interface energy are means of the cell's two interfaces. The interface energy is against the bulk semiconductor and the strained contact, whose strain energy is the learned potential's, at the chemical potentials given, which are in the middle of any range that is left free, and against the pure element for any added atoms. That with no reservoir has each cell at the potentials that favour it least, of those that the two crystals allow with the difference between the two mixed elements held as given. A relaxation has settled once its forces are under 0.12 eV/Å and the next step promises under 0.03 eV, or once they are under 0.35 eV/Å and two steps have gained under 0.03 eV.", "check_against_measurements": {"summary": "This method failed its comparison with measurements on such contacts. Against 47 published barriers of cleanly laid contacts on III–V crystals, nearly all pure metals and two on an antimony-covered face, it was 0.30 eV off (root mean square), and 0.19 eV too low on average. The difference between two contacts on one crystal was 0.22 eV off, which is worse than the 0.17 eV of predicting none, though the difference between two semiconductors under one metal did beat that. These compounds, the ordered alloys and interface energies are unchecked. So these values are this method's, and aren't known to be a real contact's.", "properties": {}}, "notes": ["arsenic's chemical potential is against its layers as r²SCAN relaxed them, which lie much further apart than in grey arsenic", "every interface is clean and at 0 K; the search lets the outer 3 to 4 Å of each crystal mix, which for a reactive metal can take up most or all of the contact, as that may be only 11 Å thick", "the search is short and can miss the lowest arrangement, and the barriers have no image lowering or band bending", "the k-mesh is shifted to leave out the zone's centre, so states at a band's very edge aren't sampled; a negative barrier means that the Fermi level lies in the band, and its size is rough", "VASP supplied the band edges' small steps from the k-mesh to the true extrema, and the spin–orbit shift", "the two mixed elements' chemical potentials differ as the energies of formation of InAs and AlAs do, or as nearly as the contact allows", "InAlAs₂ is an ordered crystal, which stands for the alloy with equal parts"], "caution": "Some of these results are doubtful; see the notes after them.", "electron_barrier_eV": 0.73, "hole_barrier_eV": 0.63, "hse06_band_gap_eV": 1.36, "interface_energy_J_per_m2": 0.8, "interface_energy_with_no_reservoir_J_per_m2": 1.11, "values_are": "means over the cells", "cells_without_a_result": 0, "barrier_standard_error_eV": 0.11, "barrier_standard_error_is": "from the difference between a cell's two interfaces", "chemical_potentials_against_the_elements_eV": {"In": -0.37, "Al": -0.85, "As": -0.37, "Nb": -1.15, "Rh": -0.38}, "cells": [{"contact_face": "(110)", "contact_strains_percent": [2.0, -3.9], "area_angstrom2": 103.6, "formula": "Al23As49In24Nb20Rh70", "electron_barrier_eV": 0.66, "hole_barrier_eV": 0.7, "interface_energy_J_per_m2": 0.91, "rough_electron_barriers_at_the_semiconductors_upper_and_lower_faces_from_the_field_in_its_middle_eV": [0.86, 0.46], "depth_of_the_deepest_atom_whose_bonding_differs_from_the_bulks_angstrom": 4.4, "k_mesh": [4, 2, 1], "largest_force_eV_per_angstrom": 0.094, "relaxation_settled": true, "thickest_mixed_layer_angstrom": 0.0, "contact_atoms": 90, "contact_atoms_over_3.6_angstrom_from_the_semiconductors": 52, "structure_from_the_learned_potential": {"lattice_angstrom": [[4.156, 8.311, 0.0], [-8.311, 8.311, 0.0], [-0.294, -2.391, 35.272]], "species": ["Rh", "Rh", "Rh", "Rh", "Rh", "Rh", "Rh", "Rh", "Rh", "Rh", "Nb", "Nb", "Rh", "Nb", "Rh", "Rh", "Nb", "Rh", "Rh", "Nb", "Rh", "Rh", "Rh", "Rh", "Rh", "Rh", "Rh", "Rh", "Rh", "Rh", "As", "As", "As", "As", "Al", "As", "As", "In", "In", "In", "In", "In", "In", "As", "As", "As", "As", "As", "As", "Al", "Al", "Al", "Al", "Al", "Al", "As", "As", "As", "As", "As", "As", "In", "In", "In", "In", "In", "In", "As", "As", "As", "As", "As", "As", "Al", "Al", "Al", "Al", "Al", "Al", "As", "As", "As", "As", "As", "As", "In", "In", "In", "In", "In", "In", "As", "As", "As", "As", "As", "As", "Al", "Al", "Al", "Al", "Al", "Al", "As", "As", "As", "As", "As", "As", "In", "In", "In", "In", "In", "In", "As", "As", "As", "Al", "As", "As", "As", "Al", "Al", "As", "Al", "Rh", "Rh", "Rh", "Rh", "Rh", "Rh", "Rh", "Rh", "Rh", "Rh", "Rh", "Rh", "Rh", "Rh", "Rh", "Nb", "Nb", "Nb", "Nb", "Nb", "Rh", "Rh", "Rh", "Rh", "Rh", "Rh", "Rh", "Rh", "Rh", "Rh", "Nb", "Nb", "Nb", "Nb", "Nb", "Rh", "Rh", "Rh", "Rh", "Rh", "Rh", "Rh", "Rh", "Rh", "Rh", "Rh", "Rh", "Rh", "Rh", "Rh", "Nb", "Nb", "Nb", "Nb", "Nb", "Rh", "Rh", "Rh", "Rh", "Rh"], "cartesian_positions_angstrom": [[-8.001, 8.518, -15.792], [-0.955, 2.686, -15.784], [-4.651, 10.249, -15.766], [-3.412, 7.696, -15.759], [-0.102, 9.365, -15.752], [1.11, 6.834, -15.752], [-2.145, 5.253, -15.755], [-1.413, 11.833, -15.749], [-2.612, 14.339, -15.742], [-5.894, 12.707, -15.719], [-5.716, 8.188, -14.537], [0.894, 11.533, -14.505], [2.222, 8.831, -14.491], [0.127, 4.728, -14.461], [-4.457, 5.552, -14.464], [-6.99, 10.654, -14.394], [-2.395, 9.758, -14.343], [-3.63, 12.291, -14.336], [-1.158, 7.342, -14.299], [-4.917, 14.771, -14.21], [-7.93, 8.553, -13.04], [-1.122, 2.621, -13.02], [-4.735, 10.166, -13.012], [1.111, 6.802, -12.925], [-3.696, 7.611, -12.936], [0.235, 9.472, -12.923], [-2.12, 5.231, -12.918], [-2.348, 14.461, -12.796], [-1.398, 11.757, -12.761], [-6.017, 12.603, -12.662], [-1.644, 8.382, -11.94], [-3.689, 12.634, -11.977], [2.446, 8.565, -11.846], [-0.021, 4.386, -11.767], [-4.341, 5.472, -11.89], [-5.82, 8.357, -11.737], [0.942, 11.532, -11.715], [-6.12, 10.852, -10.534], [2.061, 6.068, -10.453], [-2.074, 10.608, -10.372], [-1.883, 6.196, -10.317], [-2.268, 14.62, -10.044], [2.092, 10.157, -9.688], [-4.104, 6.171, -8.732], [-4.16, 10.448, -8.72], [0.252, 2.117, -8.624], [0.088, 6.254, -8.597], [-4.342, 14.582, -8.57], [-0.173, 10.352, -8.473], [0.01, 12.474, -7.232], [-4.156, 8.328, -7.382], [-4.153, 12.449, -7.265], [0.035, 0.055, -7.233], [0.039, 4.177, -7.255], [-0.046, 8.279, -7.182], [-2.081, 12.484, -5.912], [-6.189, 8.297, -5.938], [-6.211, 12.468, -5.896], [2.084, 8.33, -5.912], [-2.051, 4.156, -5.918], [-2.144, 8.292, -5.913], [-2.078, 10.389, -4.298], [-6.233, 6.233, -4.298], [-6.233, 10.389, -4.298], [2.078, 6.233, -4.298], [2.078, 10.389, -4.298], [-2.078, 6.233, -4.298], [-0.0, 10.389, -2.695], [-4.156, 6.233, -2.695], [-4.156, 10.389, -2.695], [-4.156, 14.545, -2.695], [0.0, 2.078, -2.695], [-0.0, 6.233, -2.695], [0.0, 12.467, -1.348], [-4.156, 8.311, -1.348], [-4.156, 12.467, -1.348], [0.0, 0.0, -1.348], [0.0, 4.156, -1.348], [0.0, 8.311, -1.348], [-2.078, 12.467, 0.0], [-6.233, 8.311, 0.0], [-6.233, 12.467, 0.0], [2.078, 8.311, 0.0], [-2.078, 4.156, 0.0], [-2.078, 8.311, 0.0], [-2.078, 10.389, 1.603], [-6.233, 6.233, 1.603], [-6.233, 10.389, 1.603], [2.078, 6.233, 1.603], [2.078, 10.389, 1.603], [-2.078, 6.233, 1.603], [-0.0, 10.389, 3.206], [-4.156, 6.233, 3.206], [-4.156, 10.389, 3.206], [-4.156, 14.545, 3.206], [0.0, 2.078, 3.206], [-0.0, 6.233, 3.206], [0.0, 12.467, 4.554], [-4.156, 8.311, 4.554], [-4.156, 12.467, 4.554], [0.0, 0.0, 4.554], [0.0, 4.156, 4.554], [0.0, 8.311, 4.554], [-2.077, 12.448, 5.904], [-6.227, 8.41, 5.943], [-6.234, 12.39, 6.014], [2.093, 8.312, 5.955], [-2.089, 4.085, 5.915], [-2.085, 8.337, 5.79], [-2.143, 6.235, 7.396], [-2.667, 10.366, 7.407], [-1.359, 2.058, 7.462], [2.888, 6.2, 7.386], [-2.503, 14.591, 7.408], [-6.168, 10.367, 7.829], [-4.275, 6.781, 9.014], [-1.206, 8.228, 9.136], [-0.659, 11.532, 9.859], [-3.803, 9.626, 9.816], [-7.384, 8.134, 9.886], [-1.433, 4.977, 9.924], [1.862, 6.645, 9.924], [-0.286, 2.454, 9.961], [0.804, 9.153, 10.089], [-5.084, 12.356, 10.095], [-1.937, 13.912, 10.163], [-6.258, 10.296, 10.676], [0.847, 4.548, 11.08], [-3.696, 5.362, 11.105], [-2.913, 11.885, 11.15], [2.964, 8.635, 11.161], [-2.498, 2.887, 11.126], [-5.01, 7.844, 11.173], [-0.446, 6.968, 11.179], [-4.173, 14.474, 11.207], [-1.669, 9.471, 11.238], [-5.217, 12.313, 12.554], [-0.142, 2.419, 12.543], [-2.704, 7.402, 12.606], [0.646, 9.062, 12.632], [-1.867, 14.024, 12.646], [-0.606, 11.571, 12.633], [-7.24, 8.255, 12.668], [-3.96, 9.847, 12.653], [-1.429, 4.915, 12.67], [1.851, 6.584, 12.67], [-3.719, 5.311, 13.945], [-4.986, 7.8, 13.962], [-2.459, 2.819, 13.948], [-2.92, 11.954, 13.968], [0.869, 4.47, 13.964], [2.93, 8.655, 13.964], [-4.158, 14.428, 13.972], [-6.227, 10.312, 13.99], [-0.407, 6.985, 13.967], [-1.658, 9.48, 13.971], [-1.862, 14.032, 15.345], [-0.201, 2.404, 15.331], [-2.697, 7.393, 15.314], [-5.182, 12.383, 15.412], [0.643, 9.064, 15.352], [-0.604, 11.546, 15.345], [-7.265, 8.208, 15.356], [-1.436, 4.899, 15.349], [-3.938, 9.881, 15.352], [1.879, 6.566, 15.348], [-4.14, 14.453, 16.74], [-2.468, 2.827, 16.734], [-4.967, 7.803, 16.74], [0.837, 4.473, 16.738], [-1.657, 9.462, 16.742], [-2.892, 11.963, 16.747], [2.922, 8.635, 16.738], [-3.717, 5.311, 16.736], [-6.224, 10.29, 16.75], [-0.415, 6.982, 16.742], [-7.254, 8.229, 18.189], [-1.436, 4.921, 18.152], [-3.94, 9.906, 18.087], [1.866, 6.543, 18.111], [-0.614, 11.536, 18.139], [-1.841, 14.039, 18.11], [-0.187, 2.386, 18.12], [-2.688, 7.379, 18.152], [-5.187, 12.374, 18.165], [0.626, 9.066, 18.122]]}, "structure_relaxed_in_r2scan": {"lattice_angstrom": [[4.156, 8.311, 0.0], [-8.311, 8.311, 0.0], [-0.296, -2.382, 35.255]], "species": ["Rh", "Rh", "Rh", "Rh", "Rh", "Rh", "Rh", "Rh", "Rh", "Rh", "Nb", "Nb", "Rh", "Nb", "Rh", "Rh", "Nb", "Rh", "Rh", "Nb", "Rh", "Rh", "Rh", "Rh", "Rh", "Rh", "Rh", "Rh", "Rh", "Rh", "As", "As", "As", "As", "Al", "As", "As", "In", "In", "In", "In", "In", "In", "As", "As", "As", "As", "As", "As", "Al", "Al", "Al", "Al", "Al", "Al", "As", "As", "As", "As", "As", "As", "In", "In", "In", "In", "In", "In", "As", "As", "As", "As", "As", "As", "Al", "Al", "Al", "Al", "Al", "Al", "As", "As", "As", "As", "As", "As", "In", "In", "In", "In", "In", "In", "As", "As", "As", "As", "As", "As", "Al", "Al", "Al", "Al", "Al", "Al", "As", "As", "As", "As", "As", "As", "In", "In", "In", "In", "In", "In", "As", "As", "As", "Al", "As", "As", "As", "Al", "Al", "As", "Al", "Rh", "Rh", "Rh", "Rh", "Rh", "Rh", "Rh", "Rh", "Rh", "Rh", "Rh", "Rh", "Rh", "Rh", "Rh", "Nb", "Nb", "Nb", "Nb", "Nb", "Rh", "Rh", "Rh", "Rh", "Rh", "Rh", "Rh", "Rh", "Rh", "Rh", "Nb", "Nb", "Nb", "Nb", "Nb", "Rh", "Rh", "Rh", "Rh", "Rh", "Rh", "Rh", "Rh", "Rh", "Rh", "Rh", "Rh", "Rh", "Rh", "Rh", "Nb", "Nb", "Nb", "Nb", "Nb", "Rh", "Rh", "Rh", "Rh", "Rh"], "cartesian_positions_angstrom": [[-7.997, 8.501, -15.79], [-0.934, 2.664, -15.794], [-4.647, 10.244, -15.757], [-3.404, 7.676, -15.741], [-0.088, 9.351, -15.735], [1.122, 6.845, -15.742], [-2.162, 5.247, -15.75], [-1.397, 11.838, -15.739], [-2.615, 14.335, -15.717], [-5.889, 12.696, -15.709], [-5.72, 8.179, -14.537], [0.928, 11.503, -14.523], [2.233, 8.843, -14.472], [0.108, 4.74, -14.5], [-4.47, 5.565, -14.45], [-6.963, 10.614, -14.406], [-2.414, 9.762, -14.382], [-3.625, 12.266, -14.339], [-1.154, 7.328, -14.294], [-4.904, 14.765, -14.23], [-7.939, 8.547, -13.046], [-1.016, 2.672, -13.059], [-4.726, 10.167, -12.987], [1.106, 6.75, -12.898], [-3.61, 7.631, -12.952], [0.242, 9.459, -12.894], [-2.158, 5.212, -12.937], [-2.435, 14.401, -12.836], [-1.334, 11.768, -12.803], [-6.02, 12.556, -12.714], [-1.601, 8.372, -11.896], [-3.699, 12.541, -11.95], [2.424, 8.562, -11.836], [-0.016, 4.497, -11.77], [-4.384, 5.515, -11.922], [-5.784, 8.313, -11.756], [0.972, 11.551, -11.744], [-6.141, 10.838, -10.544], [2.074, 6.045, -10.45], [-2.037, 10.617, -10.372], [-1.97, 6.181, -10.299], [-2.26, 14.616, -10.064], [2.082, 10.168, -9.708], [-4.133, 6.192, -8.666], [-4.154, 10.442, -8.732], [0.244, 2.127, -8.626], [0.065, 6.251, -8.617], [-4.332, 14.576, -8.571], [-0.163, 10.36, -8.445], [0.012, 12.476, -7.207], [-4.164, 8.345, -7.354], [-4.15, 12.442, -7.27], [0.024, 0.059, -7.243], [0.031, 4.182, -7.257], [-0.052, 8.268, -7.184], [-2.085, 12.482, -5.902], [-6.205, 8.304, -5.927], [-6.214, 12.47, -5.898], [2.079, 8.327, -5.91], [-2.047, 4.157, -5.904], [-2.144, 8.298, -5.898], [-2.078, 10.389, -4.298], [-6.233, 6.233, -4.298], [-6.233, 10.389, -4.298], [2.078, 6.233, -4.298], [2.078, 10.389, -4.298], [-2.078, 6.233, -4.298], [0.0, 10.389, -2.695], [-4.156, 6.233, -2.695], [-4.156, 10.389, -2.695], [-4.156, 14.545, -2.695], [0.0, 2.078, -2.695], [0.0, 6.233, -2.695], [0.0, 12.467, -1.348], [-4.156, 8.311, -1.348], [-4.156, 12.467, -1.348], [0.0, 0.0, -1.348], [0.0, 4.156, -1.348], [0.0, 8.311, -1.348], [-2.078, 12.467, 0.0], [-6.233, 8.311, 0.0], [-6.233, 12.467, 0.0], [2.078, 8.311, 0.0], [-2.078, 4.156, 0.0], [-2.078, 8.311, 0.0], [-2.078, 10.389, 1.603], [-6.233, 6.233, 1.603], [-6.233, 10.389, 1.603], [2.078, 6.233, 1.603], [2.078, 10.389, 1.603], [-2.078, 6.233, 1.603], [0.0, 10.389, 3.206], [-4.156, 6.233, 3.206], [-4.156, 10.389, 3.206], [-4.156, 14.545, 3.206], [0.0, 2.078, 3.206], [0.0, 6.233, 3.206], [0.0, 12.467, 4.554], [-4.156, 8.311, 4.554], [-4.156, 12.467, 4.554], [0.0, 0.0, 4.554], [0.0, 4.156, 4.554], [0.0, 8.311, 4.554], [-2.069, 12.432, 5.896], [-6.228, 8.412, 5.947], [-6.24, 12.398, 6.0], [2.089, 8.303, 5.949], [-2.084, 4.088, 5.915], [-2.086, 8.331, 5.794], [-2.123, 6.235, 7.407], [-2.626, 10.361, 7.446], [-1.361, 2.05, 7.466], [2.88, 6.192, 7.393], [-2.544, 14.576, 7.391], [-6.479, 10.379, 7.833], [-4.27, 6.756, 9.016], [-1.13, 8.198, 9.133], [-0.65, 11.563, 9.882], [-3.82, 9.674, 9.791], [-7.342, 8.149, 9.927], [-1.426, 4.969, 9.921], [1.874, 6.628, 9.931], [-0.286, 2.464, 9.986], [0.822, 9.176, 10.086], [-5.049, 12.321, 10.086], [-1.974, 13.954, 10.159], [-6.249, 10.315, 10.736], [0.854, 4.544, 11.09], [-3.714, 5.38, 11.099], [-2.879, 11.914, 11.161], [2.959, 8.625, 11.152], [-2.495, 2.896, 11.117], [-4.964, 7.835, 11.156], [-0.433, 6.978, 11.191], [-4.179, 14.475, 11.22], [-1.675, 9.452, 11.216], [-5.202, 12.341, 12.555], [-0.167, 2.419, 12.55], [-2.688, 7.399, 12.622], [0.653, 9.065, 12.624], [-1.854, 14.035, 12.647], [-0.594, 11.537, 12.646], [-7.232, 8.244, 12.676], [-3.951, 9.876, 12.652], [-1.433, 4.931, 12.674], [1.862, 6.579, 12.684], [-3.719, 5.302, 13.942], [-4.97, 7.814, 13.948], [-2.456, 2.821, 13.95], [-2.916, 11.96, 13.956], [0.874, 4.461, 13.956], [2.934, 8.654, 13.962], [-4.143, 14.429, 13.97], [-6.227, 10.322, 13.96], [-0.39, 6.987, 13.976], [-1.659, 9.485, 13.965], [-1.852, 14.043, 15.339], [-0.193, 2.402, 15.318], [-2.689, 7.382, 15.306], [-5.179, 12.378, 15.394], [0.648, 9.069, 15.341], [-0.602, 11.545, 15.355], [-7.252, 8.216, 15.356], [-1.432, 4.905, 15.365], [-3.938, 9.89, 15.351], [1.882, 6.56, 15.356], [-4.14, 14.45, 16.733], [-2.465, 2.832, 16.729], [-4.957, 7.804, 16.732], [0.837, 4.474, 16.735], [-1.65, 9.462, 16.732], [-2.893, 11.969, 16.737], [2.928, 8.634, 16.729], [-3.718, 5.315, 16.726], [-6.218, 10.3, 16.735], [-0.408, 6.992, 16.739], [-7.244, 8.226, 18.169], [-1.434, 4.924, 18.14], [-3.931, 9.899, 18.067], [1.871, 6.549, 18.1], [-0.618, 11.541, 18.125], [-1.843, 14.037, 18.098], [-0.177, 2.389, 18.106], [-2.681, 7.381, 18.151], [-5.189, 12.37, 18.157], [0.636, 9.074, 18.11]]}}, {"contact_face": "(100)", "contact_strains_percent": [-3.9, -3.9], "area_angstrom2": 69.1, "formula": "Al14As32In16Nb15Rh49", "electron_barrier_eV": 0.81, "hole_barrier_eV": 0.55, "interface_energy_J_per_m2": 0.7, "rough_electron_barriers_at_the_semiconductors_upper_and_lower_faces_from_the_field_in_its_middle_eV": [0.92, 0.7], "depth_of_the_deepest_atom_whose_bonding_differs_from_the_bulks_angstrom": 5.9, "k_mesh": [4, 4, 1], "largest_force_eV_per_angstrom": 0.079, "relaxation_settled": true, "thickest_mixed_layer_angstrom": 0.7, "contact_atoms": 64, "contact_atoms_over_3.6_angstrom_from_the_semiconductors": 30, "structure_from_the_learned_potential": {"lattice_angstrom": [[8.311, 0.0, 0.0], [0.0, 8.311, 0.0], [-3.299, 3.158, 34.94]], "species": ["Nb", "Nb", "Nb", "Nb", "Rh", "Rh", "Rh", "Rh", "Rh", "Nb", "As", "Rh", "As", "Rh", "Rh", "As", "Rh", "Rh", "Rh", "Rh", "As", "As", "In", "In", "In", "In", "As", "As", "As", "As", "Al", "Al", "Al", "Al", "As", "As", "As", "As", "In", "In", "In", "In", "As", "As", "As", "As", "Al", "Al", "Al", "Al", "As", "As", "As", "As", "In", "In", "In", "In", "As", "As", "As", "As", "Al", "Al", "Al", "Al", "As", "As", "As", "As", "In", "In", "In", "In", "As", "As", "Rh", "Rh", "Rh", "Rh", "Rh", "Rh", "Al", "Al", "Rh", "As", "Rh", "Rh", "Rh", "Nb", "Nb", "Rh", "Rh", "Nb", "Nb", "Nb", "Rh", "Rh", "Rh", "Rh", "Rh", "Rh", "Rh", "Rh", "Rh", "Rh", "Rh", "Rh", "Rh", "Rh", "Rh", "Nb", "Nb", "Nb", "Nb", "Nb", "Rh", "Rh", "Rh", "Rh", "Rh", "Rh", "Rh", "Rh", "Rh", "Rh"], "cartesian_positions_angstrom": [[6.197, 1.202, -15.005], [7.892, 6.27, -14.948], [1.371, 2.903, -14.899], [2.843, 7.857, -14.846], [2.118, 5.355, -14.81], [7.166, 3.703, -14.802], [5.432, 7.088, -14.786], [0.374, 0.422, -14.825], [3.769, 2.044, -14.739], [4.629, 4.567, -14.605], [7.922, 1.933, -12.977], [1.126, 6.978, -12.871], [0.443, 4.667, -12.802], [3.805, 6.392, -12.801], [6.46, 5.476, -12.774], [4.32, 0.511, -12.685], [1.971, 1.288, -12.702], [5.615, 2.598, -12.696], [2.713, 3.883, -12.446], [6.741, 8.199, -12.347], [4.787, 4.413, -11.388], [0.589, 0.021, -11.055], [2.166, 5.933, -10.425], [2.123, 2.438, -10.218], [6.27, 6.567, -10.208], [6.205, 1.791, -10.175], [0.069, 6.136, -8.651], [4.133, 6.318, -8.632], [8.312, 2.138, -8.598], [4.133, 2.049, -8.56], [0.046, -0.032, -7.33], [-0.024, 4.159, -7.203], [4.122, 8.32, -7.196], [4.184, 4.197, -7.302], [6.265, -0.008, -5.939], [6.213, 4.164, -5.889], [2.052, -0.001, -5.882], [2.101, 4.156, -5.92], [6.233, 6.233, -4.298], [6.233, 2.078, -4.298], [2.078, 6.233, -4.298], [2.078, 2.078, -4.298], [0.0, 6.233, -2.695], [0.0, 2.078, -2.695], [4.156, 6.233, -2.695], [4.156, 2.078, -2.695], [0.0, 0.0, -1.348], [0.0, 4.156, -1.348], [4.156, 8.311, -1.348], [4.156, 4.156, -1.348], [6.233, 0.0, 0.0], [6.233, 4.156, 0.0], [2.078, 0.0, 0.0], [2.078, 4.156, 0.0], [6.233, 6.233, 1.603], [6.233, 2.078, 1.603], [2.078, 6.233, 1.603], [2.078, 2.078, 1.603], [0.0, 6.233, 3.206], [0.0, 2.078, 3.206], [4.156, 6.233, 3.206], [4.156, 2.078, 3.206], [0.0, 0.0, 4.554], [0.0, 4.156, 4.554], [4.156, 8.311, 4.554], [4.156, 4.156, 4.554], [6.181, -0.04, 5.918], [6.224, 4.168, 5.895], [2.105, 0.014, 5.982], [2.12, 4.095, 5.862], [5.412, 2.19, 7.43], [2.846, 6.199, 7.433], [5.838, 6.15, 7.644], [2.171, 2.106, 7.667], [0.529, 5.144, 8.439], [7.254, 0.349, 8.599], [7.687, 6.69, 9.951], [4.682, 5.252, 10.034], [6.286, 2.019, 10.062], [0.688, 0.925, 10.078], [5.3, 7.862, 10.076], [1.326, 3.478, 10.026], [3.894, 2.884, 9.904], [7.016, 4.297, 10.047], [2.058, 6.119, 10.073], [2.958, 0.07, 10.085], [7.123, 0.23, 12.027], [2.29, 1.865, 12.06], [8.678, 5.158, 12.044], [6.188, 6.121, 12.087], [2.916, 4.452, 12.034], [3.717, 6.928, 12.127], [5.459, 3.609, 12.114], [8.037, 2.639, 12.083], [4.709, 1.102, 12.132], [1.198, 7.645, 12.133], [0.47, 1.06, 14.072], [5.449, 7.726, 14.093], [2.107, 6.032, 14.096], [7.108, 4.39, 14.103], [3.796, 2.744, 14.12], [1.302, 3.544, 14.069], [6.295, 1.903, 14.092], [2.952, 0.232, 14.128], [7.929, 6.875, 14.09], [4.604, 5.237, 14.116], [2.114, 1.895, 16.108], [7.118, 0.227, 16.106], [3.786, 6.89, 16.119], [0.457, 5.216, 16.107], [5.456, 3.56, 16.108], [7.948, 2.719, 16.082], [4.608, 1.068, 16.09], [1.295, 7.716, 16.082], [6.286, 6.046, 16.105], [2.947, 4.405, 16.109], [0.469, 1.05, 18.135], [5.455, 7.721, 18.12], [2.117, 6.071, 18.138], [7.103, 4.393, 18.121], [3.784, 2.72, 18.079], [1.267, 3.557, 18.112], [6.297, 1.898, 18.103], [2.935, 0.226, 18.14], [7.961, 6.879, 18.133], [4.616, 5.23, 18.114]]}, "structure_relaxed_in_r2scan": {"lattice_angstrom": [[8.311, 0.0, 0.0], [0.0, 8.311, 0.0], [-3.292, 3.154, 34.956]], "species": ["Nb", "Nb", "Nb", "Nb", "Rh", "Rh", "Rh", "Rh", "Rh", "Nb", "As", "Rh", "As", "Rh", "Rh", "As", "Rh", "Rh", "Rh", "Rh", "As", "As", "In", "In", "In", "In", "As", "As", "As", "As", "Al", "Al", "Al", "Al", "As", "As", "As", "As", "In", "In", "In", "In", "As", "As", "As", "As", "Al", "Al", "Al", "Al", "As", "As", "As", "As", "In", "In", "In", "In", "As", "As", "As", "As", "Al", "Al", "Al", "Al", "As", "As", "As", "As", "In", "In", "In", "In", "As", "As", "Rh", "Rh", "Rh", "Rh", "Rh", "Rh", "Al", "Al", "Rh", "As", "Rh", "Rh", "Rh", "Nb", "Nb", "Rh", "Rh", "Nb", "Nb", "Nb", "Rh", "Rh", "Rh", "Rh", "Rh", "Rh", "Rh", "Rh", "Rh", "Rh", "Rh", "Rh", "Rh", "Rh", "Rh", "Nb", "Nb", "Nb", "Nb", "Nb", "Rh", "Rh", "Rh", "Rh", "Rh", "Rh", "Rh", "Rh", "Rh", "Rh"], "cartesian_positions_angstrom": [[6.198, 1.198, -15.023], [7.888, 6.261, -14.982], [1.359, 2.906, -14.933], [2.84, 7.86, -14.876], [2.118, 5.367, -14.804], [7.152, 3.701, -14.783], [5.424, 7.085, -14.758], [0.389, 0.42, -14.86], [3.758, 2.052, -14.75], [4.622, 4.565, -14.638], [7.922, 1.916, -13.02], [1.067, 7.004, -12.879], [0.483, 4.696, -12.815], [3.758, 6.365, -12.813], [6.468, 5.48, -12.773], [4.33, 0.478, -12.74], [1.981, 1.264, -12.747], [5.62, 2.597, -12.716], [2.748, 3.834, -12.512], [6.747, 8.206, -12.338], [4.782, 4.412, -11.393], [0.584, 0.019, -11.034], [2.181, 5.94, -10.461], [2.15, 2.432, -10.256], [6.272, 6.551, -10.203], [6.212, 1.817, -10.195], [0.094, 6.154, -8.656], [4.129, 6.292, -8.624], [8.33, 2.161, -8.624], [4.145, 2.039, -8.565], [0.049, -0.014, -7.33], [-0.034, 4.173, -7.206], [4.126, 8.305, -7.197], [4.179, 4.184, -7.282], [6.269, -0.005, -5.932], [6.211, 4.162, -5.879], [2.054, 0.003, -5.88], [2.091, 4.155, -5.912], [6.233, 6.233, -4.298], [6.233, 2.078, -4.298], [2.078, 6.233, -4.298], [2.078, 2.078, -4.298], [0.0, 6.233, -2.695], [0.0, 2.078, -2.695], [4.156, 6.233, -2.695], [4.156, 2.078, -2.695], [0.0, 0.0, -1.348], [0.0, 4.156, -1.348], [4.156, 8.311, -1.348], [4.156, 4.156, -1.348], [6.233, 0.0, 0.0], [6.233, 4.156, 0.0], [2.078, 0.0, 0.0], [2.078, 4.156, 0.0], [6.233, 6.233, 1.603], [6.233, 2.078, 1.603], [2.078, 6.233, 1.603], [2.078, 2.078, 1.603], [0.0, 6.233, 3.206], [0.0, 2.078, 3.206], [4.156, 6.233, 3.206], [4.156, 2.078, 3.206], [0.0, 0.0, 4.554], [0.0, 4.156, 4.554], [4.156, 8.311, 4.554], [4.156, 4.156, 4.554], [6.176, -0.055, 5.916], [6.225, 4.155, 5.913], [2.11, 0.025, 6.002], [2.116, 4.127, 5.858], [5.348, 2.147, 7.423], [2.851, 6.208, 7.463], [5.866, 6.145, 7.652], [2.154, 2.148, 7.686], [0.524, 5.139, 8.462], [7.236, 0.341, 8.625], [7.704, 6.696, 9.987], [4.688, 5.265, 10.002], [6.267, 2.022, 10.059], [0.636, 0.955, 10.103], [5.29, 7.868, 10.094], [1.394, 3.502, 10.045], [3.916, 2.904, 9.896], [7.032, 4.288, 10.067], [2.054, 6.114, 10.095], [2.939, 0.084, 10.132], [7.096, 0.246, 12.052], [2.249, 1.852, 12.074], [8.708, 5.165, 12.054], [6.201, 6.098, 12.107], [2.94, 4.44, 12.069], [3.744, 6.911, 12.133], [5.458, 3.614, 12.123], [8.041, 2.65, 12.097], [4.69, 1.11, 12.141], [1.203, 7.647, 12.157], [0.471, 1.058, 14.087], [5.444, 7.73, 14.104], [2.114, 6.031, 14.115], [7.111, 4.39, 14.114], [3.796, 2.73, 14.127], [1.303, 3.543, 14.083], [6.3, 1.903, 14.09], [2.952, 0.228, 14.135], [7.925, 6.874, 14.1], [4.61, 5.236, 14.139], [2.112, 1.883, 16.12], [7.122, 0.233, 16.116], [3.78, 6.885, 16.135], [0.465, 5.217, 16.119], [5.462, 3.558, 16.108], [7.95, 2.723, 16.081], [4.614, 1.062, 16.093], [1.291, 7.711, 16.079], [6.288, 6.051, 16.101], [2.952, 4.393, 16.102], [0.472, 1.047, 18.144], [5.459, 7.717, 18.134], [2.126, 6.062, 18.157], [7.107, 4.397, 18.119], [3.782, 2.717, 18.092], [1.274, 3.555, 18.118], [6.298, 1.902, 18.113], [2.933, 0.219, 18.145], [7.964, 6.876, 18.153], [4.622, 5.227, 18.127]]}}], "notes_on_the_results": {"notes": ["the search could add or remove atoms at the chemical potentials given, as if from a reservoir, and the interface energy includes what that gained; had the two crystals been their only source, with pure elements left over or the alloy's proportions shifted, the same cells would give 1.11 J/m², or less if those elements reacted in turn", "along (001) this ordered alloy is a stack of pure planes, and the search tried only three of each face's four endings, so which parent compound's layer meets the contact, and a surplus of up to a plane, may come from that limit or from only a slight preference"]}, "run_times": ["structure search with the learned potential PET-MAD, 2 runs (126 to 186 atoms): 507 to 1,172 s each on 16 vCPUs (AMD EPYC, Intel Xeon).", "r²SCAN relaxation of a contact's cell in our DFT code (186 atoms): 365 s on 32 vCPUs (Intel Xeon).", "r²SCAN single point of a contact's cell in our DFT code, 2 runs (126 to 186 atoms): 161 to 215 s each on 32 vCPUs (Intel Xeon).", "r²SCAN single point of the bulk semiconductor in our DFT code (4 atoms): 5 s on 16 vCPUs (AMD EPYC).", "r²SCAN single points of the bulk references in our DFT code, 6 runs (1 to 4 atoms): 5 to 15 s each on 8 vCPUs (AMD EPYC, Intel Xeon).", "r²SCAN single points of the bulk references in our DFT code (1 atoms): 5 s on 16 vCPUs (AMD EPYC).", "r²SCAN relaxation of a contact's cell in our DFT code (126 atoms): 233 s on 16 vCPUs (Intel Xeon)."]}